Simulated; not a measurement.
{"formula": "Mo13Mn3", "space_group": "Amm2", "property": "electric field gradients and quadrupole couplings", "method": {"name": "r²SCAN", "program": "dft", "known_error": "In our tests on 74 crystals, none a known magnet or with a U, 83 quadrupole couplings lay typically 10% from the measured ones, but small ones can be far off, and in four salts with nearly degenerate d orbitals Fe's Mössbauer splittings were mostly 1.6 to 3 times too large."}, "notes": ["The gradients are for atoms at rest. Vzz is the tensor's principal value of largest size. A coupling is the size of eQVzz/h, for the isotope's tabulated quadrupole moment Q (Stone, IAEA, INDC(NDS)-0833, 2021). A site's number counts its element's sites in the structure's order.", "The gradients are those of the magnetic state, whose order, uneven filling of the orbitals or slight distortion can give a site a gradient or an asymmetry that the structure's symmetry forbids. Where it makes a site's atoms differ, the largest is given. An NQR line leaves out the hyperfine field of that order, which would split it.", "The remaining notes are on the crystal's structure and ground state.", "r²SCAN can give a metal moments that are too large, or that the real one lacks, and can choose the wrong order."], "values": {"sites": {"Mo1": {"Vzz_1e21_V_per_m2": 2.86, "asymmetry": 0.23, "isotope": "95Mo", "quadrupole_coupling_size_MHz": 1.52, "highest_NQR_line_MHz": 0.452}, "Mo2": {"Vzz_1e21_V_per_m2": 1.87, "asymmetry": 0.7, "isotope": "95Mo", "quadrupole_coupling_size_MHz": 0.993, "highest_NQR_line_MHz": 0.276}, "Mo3": {"Vzz_1e21_V_per_m2": -0.98, "asymmetry": 0.25, "isotope": "95Mo", "quadrupole_coupling_size_MHz": 0.521, "highest_NQR_line_MHz": 0.155}, "Mo4": {"Vzz_1e21_V_per_m2": 2.3, "asymmetry": 0.45, "isotope": "95Mo", "quadrupole_coupling_size_MHz": 1.23, "highest_NQR_line_MHz": 0.354}, "Mo5": {"Vzz_1e21_V_per_m2": 0.77, "asymmetry": 0.55, "isotope": "95Mo", "quadrupole_coupling_size_MHz": 0.409, "highest_NQR_line_MHz": 0.117}, "Mo6": {"Vzz_1e21_V_per_m2": 4.42, "asymmetry": 0.03, "isotope": "95Mo", "quadrupole_coupling_size_MHz": 2.35, "highest_NQR_line_MHz": 0.706}, "Mo7": {"Vzz_1e21_V_per_m2": 2.61, "asymmetry": 0.21, "isotope": "95Mo", "quadrupole_coupling_size_MHz": 1.39, "highest_NQR_line_MHz": 0.413}, "Mn1": {"Vzz_1e21_V_per_m2": 1.45, "asymmetry": 0.29, "Vzz_axis": "along c", "isotope": "55Mn", "quadrupole_coupling_size_MHz": 11.6, "highest_NQR_line_MHz": 3.42}, "Mn2": {"Vzz_1e21_V_per_m2": 1.22, "asymmetry": 0.47, "Vzz_axis": "along its bonds to Mn and Mo", "isotope": "55Mn", "quadrupole_coupling_size_MHz": 9.7, "highest_NQR_line_MHz": 2.8}}}, "structure": {"cell": {"a": 6.292, "b": 8.844, "c": 8.8}, "sites": [["Mo", "2a", 0, 0, 0], ["Mo", "2a", 0, 0, 0.4955], ["Mo", "2b", 0.5, 0, 0.4982], ["Mo", "4c", 0.2498, 0, 0.2489], ["Mo", "4d", 0, 0.2501, 0.2477], ["Mo", "4e", 0.5, 0.2468, 0.2476], ["Mo", "8f", 0.2491, 0.2485, 0.4989], ["Mn", "2b", 0.5, 0, -0.0059], ["Mn", "4c", 0.2477, 0, 0.7482]], "relaxed_in": "r²SCAN", "starting_structure": "a guess, made by putting other elements into a known structure and scaling its cell"}, "ground_state": {"method": "r²SCAN", "program": "dft", "energy_above_hull_meV_per_atom": 72, "magnetic_order": "ferrimagnetic"}, "notes_on_the_results": {"notes": ["By Löwdin's projections, Mn1's d orbitals hold 5.57 electrons, and dxy + dx²−y² − (dxz + dyz)/2 − dz² is +0.04, with z along the axis of Vzz; Mn2's d orbitals hold 5.59 electrons, and dxy + dx²−y² − (dxz + dyz)/2 − dz² is +0.03, with z along the axis of Vzz. These counts move charge from anions to cations, so they compare only between sites with like neighbours, and to about 0.03 electron. A positive imbalance makes Vzz more positive, but uneven p orbitals, which aren't counted, often outweigh it.", "At Mo1, Mo2, Mo3, Mo4, Mo5, Mo6 and Mo7, a coarser mesh of k-points may change the gradient by up to a quarter, or by 0.04 × 10²¹ V/m² where it is small."]}, "run_times": {"this_property": ["r²SCAN single point with electric field gradients, 2 runs (16 atoms, spin-polarised): 56 s (360 k-points) and 3.8 min (700 k-points) on 16 vCPUs.", "r²SCAN single point (16 atoms, 360 k-points, spin-polarised): 71 s on 16 vCPUs (AMD EPYC).", "Together these used 94 vCPU-minutes."]}}